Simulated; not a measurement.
{"formula": "TiAgZn", "space_group": "P4/nmm", "property": "orbital make-up of the electronic states", "method": {"name": "r²SCAN, with Löwdin's projections of the states", "program": "our DFT code", "known_error": "In our tests on 61 crystals, our DFT code and VASP agreed within 0.05 eV on a centre and 1 point on a share nine times in ten, but another choice of orbitals often changes a share by 10 to 60% of itself, and typically moves a centre by 0.1 eV, or by 0.3 for an early metal's d and 0.7 for a metal's p."}, "notes": ["Our DFT code projects the states on free atoms' orbitals, made orthogonal by Löwdin's method, and our own script averages over energy, so counts and shares are approximate.", "A shell's centre is the mean energy of the middle 80% of its filled states, over all its element's atoms, and its marks are the means around their 10% and 90% points. Its count includes its share of the bonds, so a formally empty shell has one too.", "In our tests against measurement (in arXiv:1505.05245 and arXiv:2007.11150), r²SCAN put the d states of Zn and Cd 1.6 to 3.2 eV too high.", "Energies are from the Fermi level, and states are counted down to −12 eV, or −17 for Ti 3d and Zn 3d. A shell may have gaps between its marks, so its centre is a mean and needn't be a level. Weight in a distant band can pull a mark far out, and the centre too.", "Densities of states are of both spins, and are converged to about 5%, except beside narrow peaks and in dips. Those at the Fermi level are averaged over about 0.1 eV, so beside a steep edge they take in its tail.", "The rest of the states lies in shells that aren't named, such as most elements' outer s, or in no orbital, as between the atoms. Most metals' empty p shells aren't projected on, so their neighbours' counts and shares take in part of that weight."], "caution": "The crystal's structure or ground state is in some doubt; see the notes after the results.", "values": {"filled_shells": {"Ti 3d": {"electrons_per_atom": 3.0, "centre_eV": -1.25, "lower_mark_eV": -2.9, "upper_mark_eV": -0.3}, "Ag 4d": {"electrons_per_atom": 9.9, "centre_eV": -5.02, "lower_mark_eV": -6.4, "upper_mark_eV": -3.7}, "Zn 3d": {"electrons_per_atom": 10.0, "centre_eV": -7.5, "lower_mark_eV": -7.8, "upper_mark_eV": -6.9}}, "states_at_the_fermi_level_per_eV_per_atom": 0.4, "mean_states_per_eV_per_atom_in_ranges_from_the_fermi_level": {"−1.5 to 0 eV": 0.68, "−0.3 to 0 eV": 0.54, "0 to 0.3 eV": 0.39, "0 to 1.5 eV": 0.57}, "shares_at_the_fermi_level_percent": {"Ti 3d": 57, "Ag 4d": 3, "Zn 3d": 1, "the rest": 39}, "states_at_the_fermi_level_per_eV_per_atom_of_its_element": {"Ti 3d": 0.68, "Ag 4d": 0.033, "Zn 3d": 0.008}}, "structure": {"origin_choice": 2, "cell": {"a": 2.816, "c": 12.212}, "sites": [["Ti", "2c", 0.25, 0.25, 0.0885], ["Ag", "2c", 0.25, 0.25, 0.4115], ["Zn", "2c", 0.25, 0.25, 0.7464]], "relaxed_in": "r²SCAN", "starting_structure": "a calculated one from the Alexandria database"}, "ground_state": {"method": "r²SCAN", "program": "our DFT code", "energy_above_hull_meV_per_atom": 68, "magnetic_order": "antiferromagnetic"}, "notes_on_the_results": {"notes": ["Within 1.5 eV of the Fermi level the density of states, per eV and atom and averaged over about 0.1 eV, is highest (0.87) at −0.90 eV. It stays above half of that from −1.68 to −0.03 eV, which reaches beyond those 1.5 eV. Within 1.5 eV of the Fermi level it is lowest (0.38) at +0.15 eV.", "The remaining notes are on the crystal's structure and ground state.", "Only some starts reach its moments, and DFT often gives such a metal moments that the real one lacks, so this one's may not be real."]}, "run_times": {"this_property": ["Our DFT code, r²SCAN single point with density of states (6 atoms, 507 k-points, 3,174-point k-mesh for the density of states, spin-polarised): 42 s on 16 vCPUs (AMD EPYC)."]}}